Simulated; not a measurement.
{"subject": "A step of wet etching: the Al–O bond of Al(OH)₂(H₂O)–OAl(OH)₂(H₂O), attacked in water by H₃PO₄, with 3 further water molecules", "context": "The cluster is a free molecule that stands for one site of Al₂O₃, with no lattice to hold it. A metal starts with at most four neighbours here, fewer than it has in many solids, and so may react far more easily than its film. Its levels include its uptake of water, which is taken to be fast, so they aren't like for like with a nonmetal's. It can take up only the case's own few waters, which it shares with any second metal, so it may still have too few. The etchant is met in hot phosphoric acid. Clusters and etchants are crossed systematically, so this needn't be a workable etch, and one step's rate isn't a film's etch rate.", "cluster_smiles": "[OH][Al]([OH])(<-[OH2])[O:2][Al:1]([OH])([OH])<-[OH2]", "etchant_smiles": "[OH:3]P(O)(O)=O", "numbered_atoms": "1 is the centre, 2 leaves it, and 3 or an atom like it attacks. Protons on N, O, S and halogens are free to move, so the names are of the starting forms.", "total_charge": 0, "method": {"search": "A learned potential (OrbMol-v2), with a correction for the solvent that we fitted to DFT, searched at random for the complexes, intermediates and saddles, with protons passing directly or by way of the other molecules. It kept only paths on which the named etchant breaks the named bond, though a water may bind the centre too, and which leave the cluster's other bonds whole. So an attack by another of the molecules, on another bond or on a capping group may be faster. It also left out structures with a further bridge to a metal, which can be much lower. Most of that search ran on a quicker network that we taught to copy the potential, which then refined the lowest. A second search tried more of the waters on each metal, and other ways of sharing them and their protons, at the minima and saddles of the likelier paths, and a third did so again at those that then seemed to decide the barrier. DFT converged those that seemed clearly lower, and ωB97M-V chose among them. B3LYP-D4 binds each of a metal's ligands about 10 kJ/mol more weakly than ωB97M-V. That, and its liking for H₃O⁺, were then allowed for in choosing those forms, the paths and the side wells. All structures are closed shells, so no path by way of radicals, or of the solid's own electrons and holes, was searched.", "structures_and_vibrations": "B3LYP-D4 in PySCF, in a C-PCM continuum of water with SMD's radii (but at least 2 Å for metals), then converged the lowest candidates, followed each saddle downhill to both its ends by relaxations in short steps, and gave the vibrations, by differences of its forces. Its basis is def2-SVP on H to F, and def2-TZVP on heavier atoms without the main groups' f functions, with diffuse functions on N, chalcogens and halogens. Every structure, vibration and energy here is from DFT or beyond. ", "energies": "Final energies are single points by PySCF, in the def2-TZVPD basis with density fitting, in SMD's continuum of water at 25 °C, with SMD18's radii for Br and I and at least 2 Å for each metal. Elements past Kr have def2's scalar-relativistic core potentials, and there is no other relativity, no spin–orbit coupling and no counterpoise correction. The second continuum is C-PCM, with 1.2 times the van der Waals radii (1.32 Å for H, and at least 2.4 Å for metals) and no surface tensions. The values in a vacuum are on the same structures. There most ions with two or more negative charges don't bind their last electrons, which only the basis holds in. CCSD(T) is a composite estimate of its basis limit in a vacuum, with ωB97M-V's solvation energy added: Hartree–Fock in quadruple zeta, MP2's correlation extrapolated from triple and quadruple zeta (both by PySCF), and Psi4's DLPNO-CCSD(T) less its local MP2 in triple zeta, with its normal cut-offs, but for a tight one on pairs and looser ones on triples. The bases are jun-cc-pV(n+d)Z for H, B to F and Al to Cl, cc-pwCVnZ for the d block, and aug-cc-pwCVnZ less its highest diffuse shell for the heavier p block, with core potentials from Cu on. The d block's outer cores and the heavier p block's d shells are correlated, and other cores are frozen. On 14 small reactions of ours, the local approximation was 0.014 eV (0.6% of their mean size) from canonical CCSD(T) on average, and at most 0.04 eV (3%), and bound every complex a little too weakly.", "charges_and_bond_orders": "Charges, Wiberg's bond orders (both in intrinsic atomic orbitals) and frontier levels are ωB97M-V's in SMD. Atoms are numbered by their lines in that point's own structure, and angles are in degrees.", "free_energies": "A free energy adds to each method's energy the zero-point and thermal terms of a rigid rotor and harmonic oscillator, with Grimme's free-rotor entropy for soft modes, at 1 mol/L. Each state is the lowest arrangement that was found for it, with no symmetry number or entropy of conformers, so values are for one bond. Changes of conformer and of hydrogen bonds, the moves of protons away from an intermediate's centre or within the reactants' and products' complexes, and a metal's uptake of water are all taken to be fast.", "barriers_and_rates": "The barrier is the largest rise in free energy along the path, from the separate reactants, their complex, or any intermediate that is reached before that rise's top. B3LYP-D4, with estimated thermal terms, judges which minima off the path are so reached. But where such a minimum seemed deep enough to raise the barrier, and its way in lay within about 30 kJ/mol of that top, ωB97M-V at 25 °C settles it for all methods. Every method's barrier is along the path that is lowest by ωB97M-V, which needn't be its own lowest. Rates are Eyring's, with no tunnelling or recrossing. The continuum is that of pure water at 25 °C at every temperature, which is a rough stand-in for a hot or concentrated bath, and its own entropy is counted in the energy. Bringing molecules together costs a gas's entropy here, so a barrier from the separate reactants probably grows too fast with temperature, by roughly 15 kJ/mol in 100 K, and these rates give no reliable activation energy."}, "known_errors": "These calculations missed their check against measurements, in every method. On 31 measured rates of molecules in water, ωB97M-V's barriers are 13 kJ/mol (17%) off on average, which is over a hundredfold in rate. It orders 49 of 53 clearly different pairs of molecules' rates rightly, but its differences are about as far off as the measured ones are large. Against 19 etch rates of Si, Ge and their compounds, each taken as one site's barrier, it's 27 kJ/mol (30%) off, and orders only 16 of 21 clear pairs rightly, so it doesn't predict selectivities. Its 22 activation energies are 30 kJ/mol (51%) too low on average. No molecule tested an oxidation, fluoride's attack on Si, or any bond of Si or Ge but Si–O, and nothing tested HfO₂, ZrO₂, a low-k film or any III–V compound but AlN. For metals, ωB97M-V's barriers are 15 kJ/mol (29%) too low on average for eight exchanges on dissolved Al and Ga. Against nine etch rates of metals' oxides they are 44 (54%) too low, and order only 8 of 14 clear pairs rightly. In our own tests, three new searches in place of the one, with an earlier and less thorough way of following them up, moved 102 barriers by 4 kJ/mol (6%) on average, 13 of them by over 10, and by at most 26. Converging and vibrating the structures again in a triple-zeta basis on every atom moved 21 smaller cases' barriers by 1.2 kJ/mol (1.4%) on average, and by at most 4. The forces leave out the grid's response. Adding it, on a finer grid, moved 34 structures' free energies by 0.3 kJ/mol on average (0.4% of a typical barrier), and by at most 3.", "separate_reactants": {"about": "The zero of every level is the cluster alone at 1 mol/L, and the etchant together with its waters at 1 mol/L, each in the continuum. The cluster's form has OH(Al) and OH(Al)(Al) in place of the named form's O(Al)(Al) and OH₂(Al), since none was found that is clearly lower by ωB97M-V. Its metal has taken up no more water there, so the other levels include any that it then binds.", "cluster": {"centre": "Al6", "centre's_charge": 1.58, "centre's_neighbours": [{"atoms": "Al6–O5", "group": "OH(Al), which leaves", "length_ang": 1.843, "bond_order": 0.41, "charge": -0.9, "hydrogen_bonds_accepted": 0}, {"atoms": "Al6–O7", "group": "OH", "length_ang": 1.738, "bond_order": 0.66, "charge": -0.99, "hydrogen_bonds_accepted": 0, "angle_from_the_leaving_atom": 109}, {"atoms": "Al6–O8", "group": "OH", "length_ang": 1.74, "bond_order": 0.66, "charge": -0.99, "hydrogen_bonds_accepted": 0, "angle_from_the_leaving_atom": 112}, {"atoms": "Al6–O9", "group": "OH", "length_ang": 1.78, "bond_order": 0.53, "charge": -0.9, "hydrogen_bonds_accepted": 1, "angle_from_the_leaving_atom": 97}], "highest_filled_eV": -10.886, "lowest_empty_eV": 0.419}, "etchant_with_its_waters": {"molecules": "H₃PO₄ + 3 H₂O", "highest_filled_eV": -11.023, "imaginary_modes_counted_as_real_per_cm": ["14i"]}}, "mechanism": "binding first: the metal takes a new group, beside its waters or in place of one, and the bond breaks afterwards", "lowest_path_found": [{"point": "the reactants' complex", "molecules": "Al₂H₁₃O₉⁺ + H₂PO₄⁻ + H₂O", "free_energy_at_25_C_kJ_per_mol": {"ωB97M-V": -46.8, "PBE0-D3(BJ)": -46.1, "r²SCAN-D4": -57.2, "LC-ωPBE-D3(BJ)": -45.9, "ωB97M-V in C-PCM": -61.9}, "energy_without_thermal_terms_by_ωB97M-V_kJ_per_mol": -141.0, "centre": "Al6", "centre's_charge": 1.57, "centre's_neighbours": [{"atoms": "Al6–O5", "group": "OH(Al), which leaves", "length_ang": 1.796, "bond_order": 0.47, "charge": -0.9, "hydrogen_bonds_accepted": 0}, {"atoms": "Al6–O7", "group": "OH", "length_ang": 1.76, "bond_order": 0.6, "charge": -0.94, "hydrogen_bonds_accepted": 1, "angle_from_the_leaving_atom": 112}, {"atoms": "Al6–O9", "group": "OH", "length_ang": 1.764, "bond_order": 0.57, "charge": -0.93, "hydrogen_bonds_accepted": 1, "angle_from_the_leaving_atom": 102}, {"atoms": "Al6–O15", "group": "OH", "length_ang": 1.761, "bond_order": 0.59, "charge": -0.91, "hydrogen_bonds_accepted": 1, "angle_from_the_leaving_atom": 105}]}, {"point": "saddle 1", "what": "Between the two ends of its descents, Al6–O13 forms.", "unstable_mode_per_cm": "118i", "that_mode_mostly_changes": ["Al6–O13"], "free_energy_at_25_C_kJ_per_mol": {"ωB97M-V": -28.4, "PBE0-D3(BJ)": -18.6, "r²SCAN-D4": -33.8, "LC-ωPBE-D3(BJ)": -24.6, "ωB97M-V in C-PCM": -39.1}, "energy_without_thermal_terms_by_ωB97M-V_kJ_per_mol": -126.1, "centre": "Al6", "centre's_charge": 1.5, "centre's_neighbours": [{"atoms": "Al6–O5", "group": "OH(Al), which leaves", "length_ang": 1.826, "bond_order": 0.44, "charge": -0.89, "hydrogen_bonds_accepted": 0}, {"atoms": "Al6–O7", "group": "OH", "length_ang": 1.745, "bond_order": 0.67, "charge": -0.98, "hydrogen_bonds_accepted": 0, "angle_from_the_leaving_atom": 121}, {"atoms": "Al6–O8", "group": "OH", "length_ang": 1.803, "bond_order": 0.52, "charge": -0.93, "hydrogen_bonds_accepted": 1, "angle_from_the_leaving_atom": 98}, {"atoms": "Al6–O9", "group": "OH", "length_ang": 1.794, "bond_order": 0.51, "charge": -0.89, "hydrogen_bonds_accepted": 2, "angle_from_the_leaving_atom": 106}, {"atoms": "Al6–O13", "group": "O(P)", "length_ang": 2.492, "bond_order": 0.19, "charge": -1.03, "hydrogen_bonds_accepted": 0, "angle_from_the_leaving_atom": 74}]}, {"point": "intermediate 1", "what": "an intermediate with the bond whole, and a new group other than water on the metal", "molecules": "Al₂H₁₃PO₁₂ + 2 H₂O", "free_energy_at_25_C_kJ_per_mol": {"ωB97M-V": -68.5, "PBE0-D3(BJ)": -61.6, "r²SCAN-D4": -73.3, "LC-ωPBE-D3(BJ)": -66.4, "ωB97M-V in C-PCM": -84.6}, "energy_without_thermal_terms_by_ωB97M-V_kJ_per_mol": -163.3, "centre": "Al6", "centre's_charge": 1.45, "centre's_neighbours": [{"atoms": "Al6–O5", "group": "OH(Al), which leaves", "length_ang": 1.928, "bond_order": 0.37, "charge": -0.88, "hydrogen_bonds_accepted": 0}, {"atoms": "Al6–O7", "group": "OH", "length_ang": 1.801, "bond_order": 0.57, "charge": -1.01, "hydrogen_bonds_accepted": 0, "angle_from_the_leaving_atom": 95}, {"atoms": "Al6–O8", "group": "OH₂", "length_ang": 1.945, "bond_order": 0.35, "charge": -0.72, "hydrogen_bonds_accepted": 0, "angle_from_the_leaving_atom": 177}, {"atoms": "Al6–O9", "group": "OH₂", "length_ang": 1.973, "bond_order": 0.34, "charge": -0.72, "hydrogen_bonds_accepted": 0, "angle_from_the_leaving_atom": 90}, {"atoms": "Al6–O12", "group": "O(P)", "length_ang": 1.841, "bond_order": 0.44, "charge": -1.0, "hydrogen_bonds_accepted": 0, "angle_from_the_leaving_atom": 90}, {"atoms": "Al6–O15", "group": "OH₂", "length_ang": 2.001, "bond_order": 0.32, "charge": -0.71, "hydrogen_bonds_accepted": 0, "angle_from_the_leaving_atom": 88}]}, {"point": "saddle 2", "what": "Between the two ends of its descents, Al6–O5 breaks.", "unstable_mode_per_cm": "80i", "that_mode_mostly_changes": ["O5–Al6"], "free_energy_at_25_C_kJ_per_mol": {"ωB97M-V": -15.9, "PBE0-D3(BJ)": -17.8, "r²SCAN-D4": -27.9, "LC-ωPBE-D3(BJ)": -16.2, "ωB97M-V in C-PCM": -28.6}, "energy_without_thermal_terms_by_ωB97M-V_kJ_per_mol": -103.5, "centre": "Al6", "centre's_charge": 1.5, "centre's_neighbours": [{"atoms": "Al6–O5", "group": "OH(Al), which leaves", "length_ang": 2.919, "bond_order": 0.08, "charge": -0.9, "hydrogen_bonds_accepted": 1}, {"atoms": "Al6–O7", "group": "OH", "length_ang": 1.766, "bond_order": 0.63, "charge": -0.98, "hydrogen_bonds_accepted": 0, "angle_from_the_leaving_atom": 78}, {"atoms": "Al6–O8", "group": "OH₂", "length_ang": 1.875, "bond_order": 0.4, "charge": -0.73, "hydrogen_bonds_accepted": 0, "angle_from_the_leaving_atom": 176}, {"atoms": "Al6–O9", "group": "OH₂", "length_ang": 1.961, "bond_order": 0.35, "charge": -0.71, "hydrogen_bonds_accepted": 0, "angle_from_the_leaving_atom": 88}, {"atoms": "Al6–O12", "group": "O(P)", "length_ang": 1.788, "bond_order": 0.49, "charge": -1.0, "hydrogen_bonds_accepted": 0, "angle_from_the_leaving_atom": 73}, {"atoms": "Al6–O17", "group": "OH₂", "length_ang": 1.929, "bond_order": 0.38, "charge": -0.73, "hydrogen_bonds_accepted": 0, "angle_from_the_leaving_atom": 87}]}, {"point": "the products' complex", "molecules": "AlH₁₁PO₉⁺ + AlH₄O₄⁻ + H₂O", "free_energy_at_25_C_kJ_per_mol": {"ωB97M-V": -60.1, "PBE0-D3(BJ)": -54.5, "r²SCAN-D4": -67.8, "LC-ωPBE-D3(BJ)": -57.5, "ωB97M-V in C-PCM": -72.5}, "energy_without_thermal_terms_by_ωB97M-V_kJ_per_mol": -150.1, "centre": "Al6", "centre's_charge": 1.46, "centre's_neighbours": [{"atoms": "Al6–O5", "group": "OH(Al), which leaves", "length_ang": 3.885, "bond_order": 0, "charge": -0.92, "hydrogen_bonds_accepted": 1}, {"atoms": "Al6–O7", "group": "OH", "length_ang": 1.791, "bond_order": 0.58, "charge": -1.01, "hydrogen_bonds_accepted": 0}, {"atoms": "Al6–O8", "group": "OH₂", "length_ang": 2.023, "bond_order": 0.31, "charge": -0.69, "hydrogen_bonds_accepted": 0}, {"atoms": "Al6–O9", "group": "OH₂", "length_ang": 1.963, "bond_order": 0.35, "charge": -0.71, "hydrogen_bonds_accepted": 0}, {"atoms": "Al6–O12", "group": "O(P)", "length_ang": 1.839, "bond_order": 0.45, "charge": -1.01, "hydrogen_bonds_accepted": 0}, {"atoms": "Al6–O15", "group": "OH₂", "length_ang": 1.938, "bond_order": 0.36, "charge": -0.73, "hydrogen_bonds_accepted": 0}, {"atoms": "Al6–O16", "group": "OH₂", "length_ang": 1.958, "bond_order": 0.34, "charge": -0.72, "hydrogen_bonds_accepted": 0}]}], "barrier": {"at_25_C_kJ_per_mol": {"ωB97M-V": 52.6, "PBE0-D3(BJ)": 43.9, "r²SCAN-D4": 45.4, "LC-ωPBE-D3(BJ)": 50.2, "ωB97M-V in C-PCM": 56.0}, "range_over_the_methods_kJ_per_mol": 12.1, "that_range_as_percent_of_ωB97M-V's_barrier": 23, "by_ωB97M-V_it_runs": "from intermediate 1 to saddle 2", "its_parts_by_ωB97M-V_kJ_per_mol": {"energy_in_a_vacuum": 85.9, "the_continuum": -26.1, "zero_point_energy": -7.4, "thermal_enthalpy": -1.7, "minus_T_times_entropy": 1.9}, "the_same_rise_by_the_structures'_B3LYP-D4_kJ_per_mol": 44.9}, "rates": [{"celsius": 25, "barrier_by_ωB97M-V_kJ_per_mol": 52.6, "log10_of_the_rate_per_second_with_1_mol_per_L_of_etchant": {"ωB97M-V": 3.6, "PBE0-D3(BJ)": 5.1, "r²SCAN-D4": 4.8, "LC-ωPBE-D3(BJ)": 4.0, "ωB97M-V in C-PCM": 3.0}}, {"celsius": 80, "barrier_by_ωB97M-V_kJ_per_mol": 53.3, "log10_of_the_rate_per_second_with_1_mol_per_L_of_etchant": {"ωB97M-V": 5.0, "PBE0-D3(BJ)": 6.3, "r²SCAN-D4": 6.0, "LC-ωPBE-D3(BJ)": 5.3, "ωB97M-V in C-PCM": 4.5}}, {"celsius": 160, "barrier_by_ωB97M-V_kJ_per_mol": 54.7, "log10_of_the_rate_per_second_with_1_mol_per_L_of_etchant": {"ωB97M-V": 6.4, "PBE0-D3(BJ)": 7.4, "r²SCAN-D4": 7.2, "LC-ωPBE-D3(BJ)": 6.6, "ωB97M-V in C-PCM": 6.0}}], "net_reaction": {"about": "That bond's reaction with the neutral reagent, between separate molecules in the continuum with no explicit water, each at 1 mol/L but for water, which is pure. The form of [OH][Al]([OH])(<-[OH2])[O][Al]([OH])([OH])<-[OH2] that is used has OH(Al) and OH(Al)(Al) in place of the named form's O(Al)(Al) and OH₂(Al), since none was found that is clearly lower by ωB97M-V. Against eight measured equilibria, ωB97M-V's net reactions are 28 kJ/mol (109%) too favourable for the four in which HF replaces a borate's OH, and 6 (47%) off on average for the rest.", "smiles": "O=P(O)(O)O + [OH][Al]([OH])(<-[OH2])[O][Al]([OH])([OH])<-[OH2] >> O=P(O)(O)[O][Al]([OH])([OH])<-[OH2] + [OH][Al]([OH])([OH])<-[OH2]", "free_energy_at_25_C_kJ_per_mol": {"ωB97M-V": -2.0, "PBE0-D3(BJ)": 2.3, "r²SCAN-D4": 3.4, "LC-ωPBE-D3(BJ)": 0.0, "CCSD(T)": -4.8, "ωB97M-V in C-PCM": 3.6}, "energy_without_thermal_terms_by_ωB97M-V_kJ_per_mol": -0.4}, "other_saddles_or_held_points": {"about": "These are the structures' own B3LYP-D4 energies, with no thermal terms, above the reactants' complex. None is on the paths above.", "list": [{"between": ["intermediate 1", "an intermediate with the bond whole, and a new group other than water on the metal"], "is_a_saddle": true, "energy_kJ_per_mol": 18.1, "changing_bonds_ang": ["O–H 1.28", "O–H 1.16"]}, {"between": ["intermediate 1", "an intermediate with the bond whole, and a new group other than water on the metal"], "is_a_saddle": true, "energy_kJ_per_mol": 20.0, "changing_bonds_ang": ["O–H 1.26", "O–H 1.16"]}, {"between": ["the reactants' complex", "an intermediate with the bond whole, and a new group other than water on the metal"], "is_a_saddle": true, "energy_kJ_per_mol": 44.0, "changing_bonds_ang": ["Al–O 2.41", "O–H 1.45", "O–H 1.06"]}, {"between": ["an intermediate with the bond whole, and a new group other than water on the metal", "an intermediate with the bond whole, and a new group other than water on the metal"], "is_a_saddle": true, "energy_kJ_per_mol": 44.4, "changing_bonds_ang": ["O–H 1.53", "O–H 1.26", "O–H 1.03", "O–H 1.16"]}, {"between": ["the reactants' complex", "an intermediate with the bond whole, and a new group other than water on the metal"], "is_a_saddle": true, "energy_kJ_per_mol": 44.6, "changing_bonds_ang": ["Al–O 2.69"]}]}, "starts_in_the_search": 10290, "series": ["M(OH)₂(H₂O)–OM(OH)₂(H₂O), in which what changes is the element M", "Al(OH)₂(H₂O)–OAl(OH)₂(H₂O) with each etchant"], "structures_ang": {"the separate cluster": ["O 0.049 1.513 2.774", "Al 0.644 0.962 1.247", "O 1.900 2.035 0.735", "O 1.195 -0.788 1.272", "O -0.693 0.722 0.037", "Al -0.977 -0.508 -1.306", "O -2.682 -0.808 -1.462", "O -0.432 0.077 -2.851", "O -0.001 -1.826 -0.615", "H -0.659 1.019 3.208", "H 2.317 1.891 -0.125", "H 0.782 -1.362 0.474", "H 2.133 -1.009 1.392", "H -3.151 -1.209 -0.719", "H 0.498 0.324 -2.942", "H -1.387 1.401 0.088", "H 0.463 -2.435 -1.207"], "the reactants' complex": ["O -1.374 1.580 2.809", "Al -0.578 0.814 1.390", "O -2.212 0.825 0.313", "O -0.084 2.580 0.759", "O 0.302 0.058 -0.119", "Al 1.183 0.616 -1.580", "O 2.928 0.477 -1.398", "O 1.108 0.639 2.359", "O 0.751 2.326 -1.635", "O -1.145 -2.282 -2.692", "P -1.840 -2.355 -1.272", "O -0.775 -2.446 -0.194", "O -2.674 -3.721 -1.359", "O -2.854 -1.260 -1.086", "O 0.558 -0.379 -2.892", "O 3.451 0.779 1.210", "O -1.064 -1.019 1.963", "H -2.457 0.009 -0.240", "H -3.005 1.076 0.811", "H -0.750 3.271 0.899", "H 2.008 0.681 1.899", "H 3.354 -0.318 -1.747", "H 1.166 1.182 3.159", "H 1.388 2.960 -1.990", "H 0.233 2.637 -0.208", "H -1.948 1.004 3.329", "H -1.031 -1.700 1.222", "H 0.079 -0.903 -0.184", "H -0.457 -1.524 -2.782", "H 1.040 -0.406 -3.730", "H 4.026 0.057 1.506", "H 3.326 0.635 0.229", "H -0.527 -1.373 2.689", "H -2.127 -4.520 -1.439"], "saddle 1": ["O 2.080 -2.673 -0.242", "Al 0.290 -1.804 -0.150", "O -0.367 -3.318 -0.840", "O 0.650 -1.012 -1.909", "O 1.206 -0.302 0.563", "Al 0.685 0.872 1.861", "O 1.812 2.027 2.523", "O 0.473 -0.322 3.196", "O -1.039 1.243 1.528", "O 0.315 3.874 -2.021", "P 0.042 2.499 -1.241", "O -1.363 2.745 -0.536", "O 1.078 2.246 -0.180", "O -0.085 1.461 -2.333", "O 0.097 -2.362 1.705", "O -2.388 0.001 -2.359", "O -1.433 -0.909 -0.043", "H 2.091 -3.644 -0.221", "H -1.321 -3.328 -0.986", "H 1.624 0.235 -0.131", "H 0.392 -0.052 -2.086", "H 0.432 4.643 -1.438", "H 1.216 -0.436 3.805", "H 0.317 -1.539 -2.652", "H -1.627 1.281 2.296", "H 2.065 2.734 1.913", "H -1.384 2.220 0.334", "H -1.846 -0.616 -0.906", "H 0.224 -1.627 2.412", "H -0.714 -2.848 1.919", "H -1.648 0.650 -2.456", "H -3.190 0.536 -2.260", "H 2.757 -2.370 0.385", "H -1.440 -0.108 0.550"], "intermediate 1": ["O 0.893 -1.429 2.176", "Al 1.778 0.051 1.739", "O 2.725 -0.152 0.244", "O 2.795 0.673 3.005", "O 0.509 1.204 1.203", "Al -0.439 1.298 -0.474", "O -0.697 3.079 -0.422", "O -1.329 1.328 -2.203", "O -2.133 0.909 0.460", "O -0.595 -2.502 -2.265", "P 0.167 -1.900 -1.133", "O -0.270 -0.526 -0.660", "O 0.076 -2.862 0.128", "O 1.705 -1.815 -1.524", "O 1.333 1.458 -1.391", "O -1.795 -0.870 2.380", "O -2.546 -0.828 -3.070", "H 1.266 -1.980 2.879", "H 3.690 -0.173 0.311", "H 2.499 0.594 3.921", "H -1.857 2.116 -2.400", "H -0.253 3.550 0.294", "H -1.826 0.523 -2.552", "H -2.550 1.690 0.856", "H -2.049 0.221 1.191", "H 2.213 -1.233 -0.875", "H -1.863 -1.511 -2.834", "H 0.397 -2.399 0.967", "H 1.651 2.374 -1.440", "H 2.029 0.943 -0.898", "H -0.832 -1.102 2.357", "H -2.260 -1.700 2.197", "H -2.611 -0.852 -4.037", "H 0.180 1.823 1.870"], "saddle 2": ["O -0.302 -1.414 2.551", "Al 1.409 -1.256 2.108", "O 1.710 -2.515 0.888", "O 2.356 -1.431 3.572", "O 1.645 0.299 1.290", "Al -0.846 1.262 0.113", "O -0.308 2.664 1.043", "O -2.428 1.805 -0.735", "O 0.198 1.940 -1.403", "O -1.646 -1.681 -2.464", "P -0.454 -1.477 -1.588", "O -0.583 -0.386 -0.528", "O -0.121 -2.819 -0.838", "O 0.800 -1.125 -2.497", "O 2.399 0.501 -1.183", "O -3.166 0.485 -2.789", "O -1.749 0.420 1.595", "H -0.535 -1.787 3.411", "H 2.564 -2.496 0.434", "H 3.319 -1.453 3.493", "H -3.210 1.956 -0.181", "H -0.517 2.684 1.985", "H -2.738 1.297 -1.578", "H 0.339 2.901 -1.389", "H 1.106 1.523 -1.454", "H 1.507 -0.586 -2.035", "H -1.213 -0.350 2.039", "H 0.637 -2.725 -0.135", "H 3.332 0.715 -1.330", "H 2.244 0.402 -0.190", "H -2.905 0.923 -3.614", "H -2.608 -0.342 -2.735", "H -2.068 0.992 2.311", "H 1.831 1.076 1.833"], "the products' complex": ["O 2.525 -0.073 4.112", "Al 1.820 -0.178 2.513", "O 0.108 -0.699 2.539", "O 2.648 -1.356 1.468", "O 1.796 1.447 1.809", "Al -1.133 1.073 -0.715", "O -2.329 2.392 -0.907", "O -2.511 -0.269 -1.341", "O -1.650 0.684 1.138", "O -0.656 -2.439 -1.835", "P 0.072 -1.853 -0.664", "O 0.057 -0.325 -0.609", "O -0.583 -2.397 0.674", "O 1.579 -2.304 -0.650", "O 0.306 2.226 -0.118", "O -0.585 1.341 -2.576", "O -0.359 -0.845 -4.020", "H 2.781 -0.895 4.550", "H -0.255 -0.915 3.411", "H 3.609 -1.268 1.388", "H -3.213 0.080 -1.913", "H -2.657 2.824 -0.109", "H -2.175 -1.091 -1.757", "H -0.980 0.212 1.722", "H -2.032 1.404 1.663", "H 2.074 -1.940 0.183", "H 0.523 -0.972 -4.403", "H -0.331 -1.831 1.474", "H 0.903 1.911 0.656", "H 0.047 3.140 0.072", "H -1.128 1.976 -3.068", "H -0.474 0.529 -3.164", "H -0.431 -1.518 -3.296", "H 2.636 1.925 1.773"]}, "run_times": ["search by a learned potential (OrbMol-v2) plus a model of solvation (34 atoms): 1,024 s on 32 vCPUs (AMD EPYC).", "convergence of saddles, with the descents to their ends, by B3LYP-D4 in C-PCM water, in PySCF, 12 runs (34 atoms): 677 to 1,823 s each on 16 vCPUs (AMD EPYC, Intel Xeon).", "relaxation of the lowest candidates by B3LYP-D4 in C-PCM water, in PySCF, 6 runs (34 atoms): 596 to 935 s each on 16 vCPUs (AMD EPYC, Intel Xeon).", "search by a learned potential (OrbMol-v2) plus a model of solvation, 8 runs (15 to 34 atoms): 77 to 2,769 s each on 16 vCPUs (AMD EPYC, Intel Xeon).", "vibrations by B3LYP-D4 in C-PCM water, in PySCF, 6 runs (34 atoms): 1,369 to 1,722 s each on 32 vCPUs (AMD EPYC, Intel Xeon).", "def2-TZVPD single points in PySCF, in four functionals in SMD water, and in ωB97M-V also in C-PCM and a vacuum, 11 runs (34 atoms): 1,152 to 2,004 s each on 8 vCPUs (AMD EPYC, Intel Xeon).", "relaxation of the lowest candidates by B3LYP-D4 in C-PCM water, in PySCF, 3 runs (15 to 17 atoms): 181 to 295 s each on 8 vCPUs (AMD EPYC, Intel Xeon).", "vibrations by B3LYP-D4 in C-PCM water, in PySCF, 5 runs (15 to 17 atoms): 205 to 370 s each on 16 vCPUs (AMD EPYC).", "def2-TZVPD single points in PySCF, in four functionals in SMD water, and in ωB97M-V also in C-PCM and a vacuum, 7 runs (8 to 17 atoms): 113 to 396 s each on 4 vCPUs (AMD EPYC, Intel Xeon).", "relaxation of the lowest candidates by B3LYP-D4 in C-PCM water, in PySCF, 4 runs (8 to 17 atoms): 66 to 276 s each on 4 vCPUs (AMD EPYC, Intel Xeon).", "search by a learned potential (OrbMol-v2) plus a model of solvation, 2 runs (8 to 10 atoms): 161 to 229 s each on 4 vCPUs (AMD EPYC).", "vibrations by B3LYP-D4 in C-PCM water, in PySCF, 2 runs (8 to 10 atoms): 79 to 184 s each on 4 vCPUs (AMD EPYC)."]}